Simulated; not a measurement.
{"formula": "LiBa4Mo2N7", "space_group": "P2/c", "property": "effective masses", "method": {"name": "r²SCAN without spin–orbit coupling or phonons, as the bare bands' conductivity masses, averaged over each edge's carriers at 300 K", "program": "The DFT code and BoltzTraP2 26.3.1", "known_error": "We have no test on bands as narrow as its holes', whose masses depend strongly on the functional, and whose real carriers often hop as small polarons, while in our tests the electrons' masses of 12 semiconductors were 8% off HSE06's."}, "notes": ["A carrier's mass is the harmonic mean over directions.", "The distance to the next band is the least at one k-point, among the states within 0.1 eV of the edge.", "A density-of-states mass gives the effective density of states at 300 K, and can lie under the conductivity mass where a band isn't parabolic.", "Coordinates of k are in the reciprocal axes of the conventional cell.", "The remaining notes are on the crystal's structure and ground state.", "The gap in r²SCAN is typically 20 to 30% too narrow, by our tests."], "structure": {"cell": {"a": 10.401, "b": 6.456, "c": 17.253, "beta": 117.31}, "sites": [["Li", "4g", 0.1352, 0.0367, 0.2604], ["Ba", "2e", 0, 0.5112, 0.25], ["Ba", "2f", 0.5, 0.8089, 0.25], ["Ba", "4g", 0.1972, 0.3511, 0.1208], ["Ba", "4g", 0.2408, 0.2202, 0.4843], ["Ba", "4g", 0.3465, 0.2717, 0.9251], ["Mo", "4g", 0.019, 0.1695, 0.5985], ["Mo", "4g", 0.4526, 0.2726, 0.3461], ["N", "2a", 0, 0, 0], ["N", "2f", 0.5, 0.2582, 0.25], ["N", "4g", 0.0682, 0.0268, 0.8473], ["N", "4g", 0.0743, 0.4217, 0.934], ["N", "4g", 0.2079, 0.2185, 0.6758], ["N", "4g", 0.2565, 0.3145, 0.307], ["N", "4g", 0.444, 0.4878, 0.0831], ["N", "4g", 0.4807, 0.0333, 0.0908]], "relaxed_in": "r²SCAN", "starting_structure": "a measured one from the Crystallography Open Database"}, "values": {"electron_mass_mₑ": 1.3, "electron_masses_by_direction_mₑ": {"along b": 0.9, "at 2° from c": 0.93, "at 2° from the normal to the bc plane": 17}, "electron_density_of_states_mass_mₑ": 1.8, "effective_density_of_conduction_states_at_300_K_per_cm3": 6e+19, "conduction_bottom_at": "zone-boundary point k = (0, 0.5, 0)", "distance_to_the_next_conduction_band_eV": 0.07, "hole_mass_mₑ": 8.7, "hole_masses_by_direction_mₑ": {"normal to the bc plane": 6.6, "along b": 7.8, "along c": 15}, "hole_density_of_states_mass_mₑ": 6.6, "effective_density_of_valence_states_at_300_K_per_cm3": 4.3e+20, "valence_top_at": "Γ", "distance_to_the_next_valence_band_eV": 0.0}, "ground_state": {"method": "r²SCAN", "program": "dft", "energy_above_hull_meV_per_atom": 0, "magnetic_order": "none"}, "run_times": {"this_property": ["r²SCAN single point with band energies, 6 runs (56 atoms, 12 k-points): from 25 s (bands at 18 k-points) to 6.1 min (bands at 320 k-points) on 16 vCPUs, summing to 15 min.", "BoltzTraP2, band interpolation and Boltzmann transport (56 atoms, 16 bands, 451 irreducible k-points): 11 s on 4 vCPUs (AMD EPYC).", "Together these used 4.0 vCPU-hours."]}}